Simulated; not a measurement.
{"formula": "LiAlSiO4·H2O", "space_group": "Pna2_1", "property": "phonon spectrum", "method": {"name": "harmonic phonons by finite displacements in r²SCAN", "program": "The DFT code for the forces and phonopy 4.13 for the interpolation, with our own scripts for the force constants and sums", "known_error": "In our tests of r²SCAN on insulators without moments, the highest optical frequency at Γ, without any longitudinal shift, was typically 1.3% from the measured one (91 crystals) and the entropy at 298 K 1.2% (62), with nine in ten within about 6 and 4%, but one soft polar mode was 30% too low."}, "notes": ["The force constants are from frozen waves at 8 distinct wavevectors, on a superlattice that is at least 9 Å across.", "The LO–TO splitting is from Born charges and ε∞ found by perturbation theory with r²SCAN.", "The optical frequencies at Γ are without the shift of the longitudinal modes.", "On a superlattice under 10 Å across the displacements may be off by 5% or more, since it has few of the long waves on which they rest.", "The sums over the modes are given whether or not the crystal survives to each temperature, and leave out anharmonicity and thermal expansion.", "An instability between the calculated wavevectors could be missed, as could a weak one to a uniform strain.", "The Debye temperature is that of a Debye spectrum with the same mean frequency, and can lie far from the usual one, which rests on the sound waves.", "The dispersion's lines are in the reciprocal axes of the conventional cell, and run from Γ up to the wave that doubles the primitive cell. A point with * is interpolated, which is least sure for the lowest branches, and can make a real mode imaginary. At ζ = 0 the longitudinal modes have their shift for that direction. On a superlattice under 10 Å across, a low mode with * can be off by half or more, as one was in our test of HfVGe. Only the lowest and the highest modes are listed, and … stands for the rest.", "Wavevectors q are in the reciprocal axes of the conventional cell.", "The remaining notes are on the crystal's structure and ground state.", "The gap in r²SCAN is typically 20 to 30% too narrow, by our tests."], "structure": {"cell": {"a": 10.465, "b": 8.122, "c": 4.962}, "sites": [["Li", "4a", 0.1907, 0.1857, 0], ["Al", "4a", 0.1549, 0.5852, 0.0061], ["H", "4a", -0.019, 0.0471, 0.123], ["H", "4a", 0.0255, 0.8307, 0.3732], ["Si", "4a", 0.1441, 0.3751, 0.5072], ["O", "4a", 0.0042, 0.6662, 0.069], ["O", "4a", 0.0233, 0.0816, 0.9578], ["O", "4a", 0.1724, 0.3989, 0.1866], ["O", "4a", 0.184, 0.5447, 0.6639], ["O", "4a", 0.2305, 0.2245, 0.6222]], "relaxed_in": "r²SCAN", "starting_structure": "a measured one from the Crystallography Open Database"}, "values": {"has_imaginary_modes": false, "highest_frequency_cm-1": 3691, "optical_frequencies_at_gamma_cm-1": [53, 78, 85, 86, 104, 108, 119, 124, 129, 133, 146, 155, 161, 163, 170, 172, 179, 188, 188, 192, 198, 201, 202, 228, 240, 242, 244, 268, 272, 299, 299, 301, 319, 328, 332, 334, 343, 353, 362, 368, 379, 382, 390, 400, 400, 411, 414, 424, 429, 429, 432, 452, 458, 460, 461, 470, 471, 482, 487, 495, 500, 501, 502, 540, 553, 557, 559, 565, 575, 597, 598, 627, 634, 635, 660, 669, 678, 690, 693, 697, 709, 714, 717, 738, 750, 758, 760, 814, 818, 922, 931, 931, 935, 935, 942, 956, 978, 979, 992, 996, 1006, 1021, 1068, 1075, 1097, 1553, 1558, 1572, 1575, 3542, 3542, 3608, 3609, 3670, 3671, 3677, 3679], "highest_longitudinal_frequency_at_gamma_cm-1": 3691, "frequencies_at_zone_boundary_cm-1": {"q = (1/2, 0, 0)": [53, 53, 58, 58, 85, 85, 97, 97, 109, 109, 128, 128, 132, 132, 157, 157, 171, 171, 182, 182, 183, 183, 190, 190, 203, 203, 215, 215, 253, 253, 280, 280, 293, 293, 308, 308, 332, 332, 335, 335, 362, 362, 369, 369, 392, 392, 408, 408, 418, 418, 427, 427, 436, 436, 438, 438, 460, 460, 481, 481, 490, 490, 495, 495, 513, 513, 529, 529, 566, 566, 588, 588, 600, 600, 633, 633, 652, 652, 667, 667, 694, 694, 705, 705, 720, 720, 738, 738, 760, 760, 816, 816, 928, 928, 933, 933, 935, 935, 967, 967, 992, 992, 1014, 1014, 1064, 1064, 1103, 1103, 1560, 1560, 1574, 1574, 3543, 3543, 3609, 3609, 3670, 3670, 3678, 3678], "q = (0, 1/2, 0)": [69, 69, 79, 79, 95, 95, 104, 104, 109, 109, 125, 125, 136, 136, 148, 148, 154, 154, 173, 173, 180, 180, 189, 189, 195, 195, 236, 236, 260, 260, 274, 274, 298, 298, 313, 313, 321, 321, 340, 340, 363, 363, 376, 376, 381, 381, 392, 392, 414, 414, 429, 429, 448, 448, 448, 448, 458, 458, 470, 470, 485, 485, 491, 491, 512, 512, 551, 551, 566, 566, 586, 586, 591, 591, 642, 642, 655, 655, 667, 667, 688, 688, 710, 710, 730, 730, 741, 741, 756, 756, 820, 820, 932, 932, 933, 933, 940, 940, 977, 977, 989, 989, 1012, 1012, 1062, 1062, 1088, 1088, 1555, 1555, 1574, 1574, 3542, 3542, 3608, 3608, 3676, 3676, 3679, 3679], "q = (1/2, 1/2, 0)": [71, 71, 76, 76, 88, 88, 99, 99, 113, 113, 120, 120, 138, 138, 152, 152, 157, 157, 183, 183, 185, 185, 195, 195, 202, 202, 229, 229, 255, 255, 260, 260, 299, 299, 312, 312, 326, 326, 347, 347, 358, 358, 371, 371, 374, 374, 401, 401, 411, 411, 432, 432, 433, 433, 450, 450, 467, 467, 472, 472, 479, 479, 493, 493, 512, 512, 549, 549, 579, 579, 583, 583, 599, 599, 639, 639, 640, 640, 681, 681, 682, 682, 716, 716, 728, 728, 739, 739, 749, 749, 820, 820, 932, 932, 934, 934, 945, 945, 960, 960, 996, 996, 1012, 1012, 1057, 1057, 1097, 1097, 1556, 1556, 1574, 1574, 3543, 3543, 3608, 3608, 3676, 3676, 3678, 3678], "q = (0, 1/2, 1/2)": [80, 80, 88, 88, 99, 99, 112, 112, 124, 124, 136, 136, 148, 148, 156, 156, 174, 174, 181, 181, 186, 186, 193, 193, 203, 203, 224, 224, 263, 263, 277, 277, 290, 290, 309, 309, 315, 315, 338, 338, 343, 343, 356, 356, 380, 380, 391, 391, 401, 401, 419, 419, 431, 431, 449, 449, 459, 459, 473, 473, 478, 478, 502, 502, 528, 528, 543, 543, 568, 568, 574, 574, 577, 577, 668, 668, 676, 676, 685, 685, 705, 705, 711, 711, 729, 729, 737, 737, 762, 762, 777, 777, 932, 932, 955, 955, 963, 963, 980, 980, 994, 994, 1017, 1017, 1043, 1043, 1064, 1064, 1570, 1570, 1573, 1573, 3582, 3582, 3583, 3583, 3676, 3676, 3678, 3678], "q = (1/2, 1/2, 1/2)": [80, 80, 90, 90, 109, 109, 113, 113, 143, 143, 146, 146, 155, 155, 156, 156, 158, 158, 167, 167, 180, 180, 183, 183, 214, 214, 236, 236, 258, 258, 264, 264, 291, 291, 303, 303, 325, 325, 331, 331, 348, 348, 355, 355, 379, 379, 397, 397, 406, 406, 410, 410, 440, 440, 444, 444, 460, 460, 462, 462, 487, 487, 495, 495, 528, 528, 539, 539, 563, 563, 570, 570, 628, 628, 635, 635, 668, 668, 683, 683, 709, 709, 715, 715, 729, 729, 740, 740, 765, 765, 773, 773, 931, 931, 957, 957, 964, 964, 971, 971, 1006, 1006, 1012, 1012, 1050, 1050, 1058, 1058, 1570, 1570, 1572, 1572, 3582, 3582, 3583, 3583, 3677, 3677, 3678, 3678], "q = (0, 0, 1/2)": [82, 82, 88, 88, 99, 99, 106, 106, 130, 130, 143, 143, 145, 145, 169, 169, 171, 171, 172, 172, 178, 178, 189, 189, 207, 207, 232, 232, 261, 261, 268, 268, 286, 286, 313, 313, 324, 324, 330, 330, 345, 345, 354, 354, 381, 381, 387, 387, 408, 408, 415, 415, 425, 425, 449, 449, 460, 460, 462, 462, 492, 492, 503, 503, 546, 546, 548, 548, 564, 564, 577, 577, 584, 584, 666, 666, 667, 667, 680, 680, 690, 690, 724, 724, 731, 731, 737, 737, 765, 765, 774, 774, 942, 942, 942, 942, 966, 966, 980, 980, 999, 999, 1015, 1015, 1041, 1041, 1064, 1064, 1570, 1570, 1571, 1571, 3582, 3582, 3582, 3582, 3676, 3676, 3679, 3679], "q = (1/2, 0, 1/2)": [88, 88, 88, 88, 108, 108, 108, 108, 137, 137, 137, 137, 158, 158, 158, 158, 173, 173, 173, 173, 183, 183, 183, 183, 222, 222, 222, 222, 257, 257, 257, 257, 295, 295, 295, 295, 324, 324, 324, 324, 357, 357, 357, 357, 384, 384, 384, 384, 413, 413, 413, 413, 438, 438, 438, 438, 456, 456, 456, 456, 502, 502, 502, 502, 541, 541, 541, 541, 569, 569, 569, 569, 628, 628, 628, 628, 670, 670, 670, 670, 712, 712, 712, 712, 735, 735, 735, 735, 769, 769, 769, 769, 942, 942, 942, 942, 971, 971, 971, 971, 1009, 1009, 1009, 1009, 1054, 1054, 1054, 1054, 1571, 1571, 1571, 1571, 3582, 3582, 3582, 3582, 3678, 3678, 3678, 3678]}, "dispersion_cm-1": {"(ζ, 0, 0)": {"ζ = 0": [0, 0, 0, 53, 78, 85, 86, 104, 108, 120, 124, 129, 133, 146, 156, 161, 163, "…", 3609, 3609, 3670, 3671, 3677, 3679], "ζ = 1/4*": [28, 33, 50, 69, 72, 85, 88, 100, 101, 124, 124, 131, 131, 142, 155, "…", 3609, 3609, 3670, 3671, 3677, 3678], "ζ = 1/2": [53, 53, 59, 59, 85, 85, 97, 97, 109, 109, 128, 128, 132, 132, 157, 157, 171, 171, 182, 182, 183, 183, 190, 190, 203, 203, 215, 215, 253, 253, "…", 1574, 1574, 3543, 3543, 3609, 3609, 3670, 3670, 3678, 3678]}, "(0, ζ, 0)": {"ζ = 0": [0, 0, 0, 53, 78, 85, 87, 104, 108, 119, 128, 129, 133, 146, 155, 161, 163, "…", 3609, 3671, 3677, 3679, 3681], "ζ = 1/4*": [43, 48, 58, 76, 76, 87, 92, 100, 115, 115, 124, 132, 137, 139, 148, "…", 3609, 3673, 3677, 3679, 3681], "ζ = 1/2": [69, 69, 79, 79, 95, 95, 104, 104, 109, 109, 125, 125, 136, 136, 148, 148, 154, 154, 173, 173, 180, 180, 189, 189, 195, 195, 236, 236, 260, 260, "…", 1574, 1574, 3542, 3542, 3608, 3608, 3676, 3676, 3679, 3679]}, "(0, 0, ζ)": {"ζ = 0": [0, 0, 0, 56, 78, 86, 93, 104, 108, 119, 124, 129, 133, 146, 155, 161, 163, "…", 3609, 3670, 3671, 3679, 3691], "ζ = 1/4*": [58, 72, 75, 84, 85, 95, 100, 109, 119, 123, 124, 136, 145, 145, 154, "…", 3602, 3672, 3673, 3679, 3688], "ζ = 1/2": [82, 82, 88, 88, 99, 99, 106, 106, 130, 130, 143, 143, 145, 145, 169, 169, 171, 171, 172, 172, 178, 178, 189, 189, 207, 207, 232, 232, 261, 261, "…", 1571, 1571, 3582, 3582, 3582, 3582, 3676, 3676, 3679, 3679]}}, "density_of_states": {"bin_width_cm-1": 200, "percent_of_modes": [20, 20, 21, 15, 9, 5, 0, 3, 0, 0, 0, 0, 0, 0, 0, 0, 0, 2, 4]}, "mean_frequency_cm-1": 730, "mean_frequency_by_element_cm-1": {"Li": 432, "Al": 487, "H": 1672, "Si": 599, "O": 487}, "debye_temperature_of_the_mean_frequency_K": 1400, "widest_gap_cm-1": 1967, "branch_groups": [{"branches": 92, "range_cm-1": [0, 821], "kinetic_energy_percent": {"O": 52, "H": 14, "Li": 13, "Al": 12}}, {"branches": 12, "range_cm-1": [922, 1021], "kinetic_energy_percent": {"O": 72, "Si": 22}}, {"branches": 4, "range_cm-1": [1038, 1108], "kinetic_energy_percent": {"O": 68, "Si": 28}}, {"branches": 4, "range_cm-1": [1553, 1575], "kinetic_energy_percent": {"H": 93}}, {"branches": 4, "range_cm-1": [3542, 3609], "kinetic_energy_percent": {"H": 96}}, {"branches": 4, "range_cm-1": [3670, 3691], "kinetic_energy_percent": {"H": 92}}], "zero_point_energy_meV_per_atom": 135.7, "vibrational_free_energy_meV_per_atom": {"50 K": 136, "100 K": 135, "200 K": 129, "298 K": 117, "600 K": 54, "1000 K": -76}, "vibrational_entropy_J_per_K_mol_atoms": {"50 K": 0.8, "100 K": 3.1, "200 K": 8.5, "298 K": 13.6, "600 K": 25.8, "1000 K": 36.6}, "isochoric_heat_capacity_J_per_K_mol_atoms": {"50 K": 1.9, "100 K": 5.2, "200 K": 10.8, "298 K": 14.6, "600 K": 19.9, "1000 K": 22.1}, "isochoric_specific_heat_at_298_K_J_per_g_K": 1.01, "mean_on_site_force_constant_N_per_m": {"Li": 83, "Al": 473, "H": 279, "Si": 771, "O": 394}, "rms_displacement_along_one_axis_at_298_K_Å": {"Li": 0.115, "Al": 0.074, "H": 0.256, "Si": 0.073, "O": 0.113}, "rms_displacement_along_one_axis_at_0_K_Å": {"Li": 0.082, "Al": 0.044, "H": 0.166, "Si": 0.042, "O": 0.064}, "rms_displacement_by_axis_at_298_K_Å": {"Li": {"a": 0.13, "b": 0.113, "c": 0.102}, "Al": {"a": 0.074, "b": 0.076, "c": 0.073}, "H": {"a": 0.236, "b": 0.241, "c": 0.287}, "Si": {"a": 0.075, "b": 0.073, "c": 0.07}, "O": {"a": 0.114, "b": 0.109, "c": 0.115}}}, "ground_state": {"method": "r²SCAN", "program": "dft", "energy_above_hull_meV_per_atom": 5, "magnetic_order": "none"}, "notes_on_the_results": {"notes": ["The zone's boundary is listed only where a wave doubles the cell. The softest mode there has 60% of its kinetic energy on O, 16% on Si and 15% on Al, and moves the atoms mostly along c. H moves furthest."]}, "run_times": {"this_property": ["r²SCAN single point (40 atoms, 32 k-points): 52 s on 4 vCPUs (Intel Xeon).", "r²SCAN single point, 272 runs: from 6 s (40 atoms, 32 k-points) to 49 s (80 atoms, 16 k-points) on 16 vCPUs, summing to 95 min.", "r²SCAN DFPT permittivity and Born charges with their ground state (40 atoms, 24 k-points, further k-points of its own for the field's response): 22 s on 16 vCPUs (Intel Xeon).", "phonopy, phonon spectrum and thermal properties from given force constants (40 atoms): 8 s on 4 vCPUs (AMD EPYC).", "phonopy, phonon density of states from given force constants (40 atoms): 3 s on 4 vCPUs (AMD EPYC).", "phonopy, phonon dispersion from given force constants (40 atoms): 2 s on 4 vCPUs (AMD EPYC).", "Together these used 25 vCPU-hours."]}}